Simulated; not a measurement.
{"formula": "Na5CeO5", "space_group": "C2/m", "property": "plasma frequency and Fermi velocity", "method": {"name": "r²SCAN", "program": "The DFT code and BoltzTraP2 26.3.1", "known_error": "In our tests on 28 metals, its plasma frequencies missed the measured ones by 13% in the median and were mostly too high, most of all in the magnets Fe and FeSn, at 1.7 and 2.6 times the measured."}, "notes": ["BoltzTraP2 interpolated the bands from 1020 irreducible k-points. The sums over the Fermi surface are at 300 K, without spin–orbit coupling. The plasma frequency is Drude's, unscreened. All electrons are taken to have one mean free path λ, which isn't calculated. Correlations that make electrons heavier are left out.", "These are the figures of the magnetic order that is given, and can change much with that order.", "Where Ce's 4f states lie at the Fermi level, their correlation can make the real velocity and plasma frequency far lower.", "The remaining notes are on the crystal's structure and ground state.", "r²SCAN leaves the 4f electron of trivalent Ce at the Fermi level, which can make an insulator a metal. A partly filled 4f shell has several states in r²SCAN, and a calculation can end in one that is up to 0.1 eV per atom above the lowest.", "Without a U, r²SCAN can turn an insulating oxide or halide with moments into a metal.", "r²SCAN can give a metal moments that are too large, or that the real one lacks, and can choose the wrong order."], "caution": "The crystal's structure or ground state is in some doubt; see the notes after the results.", "structure": {"cell": {"a": 10.963, "b": 4.642, "c": 6.612, "beta": 108.51}, "sites": [["Na", "2a", 0, 0, 0], ["Na", "4i", 0.3039, 0, 0.1715], ["Na", "4i", 0.3205, 0, 0.6433], ["Ce", "2c", 0, 0, 0.5], ["O", "2d", 0, 0.5, 0.5], ["O", "4i", 0.1423, 0, 0.3324], ["O", "4i", 0.1536, 0, 0.8152]], "relaxed_in": "r²SCAN", "starting_structure": "a calculated one from the Alexandria database"}, "values": {"plasma_frequency_eV": 0.94, "rms_fermi_velocity_1e5_m_per_s": 0.98, "resistivity_times_mean_free_path_1e-16_ohm_m2": 62.0, "lowest_plasma_frequency_eV": 0.81, "highest_plasma_frequency_eV": 1.11, "resistivity_times_mean_free_path_along_best_axis_1e-16_ohm_m2": 48.1, "resistivity_times_mean_free_path_along_worst_axis_1e-16_ohm_m2": 72.7, "spin_polarisation_of_current_percent": -99}, "ground_state": {"method": "r²SCAN", "program": "dft", "energy_above_hull_meV_per_atom": 33, "magnetic_order": "ferromagnetic", "kind_of_order_is_decided_in_this_method": false}, "notes_on_the_results": {"notes": ["The plasma frequency is 1.11 eV at 15° from the normal to the ab plane, 0.89 along b and 0.81 at 15° from a, with a root mean square of 0.94.", "The resistivity times λ is 48.1 × 10⁻¹⁶ Ω m² at 22° from the normal to the ab plane, 72.1 along b and 72.7 at 4° from [10−1], with a harmonic mean of 62.0.", "The mean plasma frequency is 0.05 eV for the majority spin and 0.94 eV for the minority spin, which add in squares. In these sums the two spins have 0.00 and 0.51 states per eV and atom. With one relaxation time, the current's spin polarisation is 99%, in favour of the minority spin.", "The remaining notes are on the crystal's structure and ground state.", "The magnetic order is undecided, since the lowest states are too close to rank with confidence.", "The ground state's Fermi level lies about 0.2 eV below a gap of about 2.3 eV, with 1 hole between them for every 11 atoms."]}, "run_times": {"this_property": ["r²SCAN single point with band energies, 5 runs (11 atoms, 576 k-points, spin-polarised): from 34 s (bands at 138 k-points) to 57 s (bands at 1,020 k-points) on 16 vCPUs (Intel Xeon), summing to 3.8 min.", "BoltzTraP2, band interpolation and Boltzmann transport, 3 runs (11 atoms, 7 bands): from 3 s (138 irreducible k-points) to 6 s (1,020 irreducible k-points) on 4 vCPUs (AMD EPYC), summing to 13 s.", "Together these used 62 vCPU-minutes."]}}